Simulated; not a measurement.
{"formula": "CrMnCo2", "space_group": "P4/mmm", "property": "Bader charges", "method": {"name": "r²SCAN, with Bader's analysis of the density", "program": "our DFT code", "known_error": "In our tests on over 100 crystals, our DFT code's and VASP's mean charges of an element differed by 0.01 e in the median, and by about 0.3 e at most, in perchlorates, where our DFT code's match a calculation with all the electrons."}, "notes": ["A Bader charge is not an oxidation state: in a salt it's usually smaller, and in an alloy it also counts how the atoms share the space.", "Our own script averages the atoms' charges, and gives any maximum of the density on a bond between two like atoms of a non-metal or metalloid to those atoms.", "Electrons between the atoms, as in an electride, count as an atom's unless the density has a maximum there.", "The remaining notes are on the crystal's structure and ground state.", "r²SCAN puts the magnetic metals Cr, Fe and Co too low in energy beside many of their compounds, so one that has been made can seem unstable, most of all where that element is among its competing phases.", "r²SCAN can give a metal moments that are too large, or that the real one lacks, and can choose the wrong order."], "caution": "The crystal's structure or ground state is in some doubt; see the notes after the results.", "structure": {"cell": {"a": 4.012, "c": 2.843}, "sites": [["Cr", "1a", 0, 0, 0], ["Mn", "1c", 0.5, 0.5, 0], ["Co", "2e", 0, 0.5, 0.5]], "relaxed_in": "r²SCAN", "starting_structure": "a calculated one from the Alexandria database"}, "values": {"mean_charges_e": {"Cr": 0.64, "Mn": 0.46, "Co": -0.55}, "mean_basin_volumes_Å3": {"Cr": 10.3, "Mn": 10.5, "Co": 12.5}}, "ground_state": {"method": "r²SCAN", "program": "our DFT code", "energy_above_hull_meV_per_atom": 169, "magnetic_order": "ferromagnetic"}, "notes_on_the_results": {"notes": ["The remaining notes are on the crystal's structure and ground state.", "The crystal's relaxation moved far from the starting structure.", "The crystal's relaxation began in space group Cmmm with 4 atoms in the primitive cell, and ended within 0.03 Å of the higher symmetry of space group P4/mmm.", "Another structure of this formula, one from Alexandria in space group P4/mmm too, with much the same sites but 4% larger in volume, lies 28 meV per atom below the crystal."]}, "run_times": {"this_property": ["Our DFT code, r²SCAN single point with Bader charges (4 atoms, 4,608 k-points, spin-polarised): 3.5 min on 4 vCPUs (Intel Xeon)."]}}